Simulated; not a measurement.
{"material": "amorphous SiO₂/largely crystalline HfO₂ with an oxide layer of 75% Mg and 25% La", "family": "dipole layers between amorphous silica and largely crystalline hafnia", "design": {"dopant": "La", "codopant": "Mg", "share": 75}, "added_cations_1e14_per_cm2": {"La": 1.81, "Mg": 5.44}, "method": "Learned potentials made this structure. NEP89 quenched the two films, and PET-MAD relaxed them, and then, with every mass set to 25 u, melted the middle of the stack at 5000 K, held it at 3200 K for 4.5 ps, cooled it to 1400 K in 9 ps and then to 100 K, and relaxed it. r²SCAN at 500 eV (PAW, Γ point, dipole correction) then relaxed it for up to 12 steps, towards 0.12 eV/Å. Atoms tagged 0 stayed where the potentials put them, and those tagged 2 moved as one body. The undoped stacks' and crystalline oxides' values were calculated beforehand in the DFT code, with the same PAW files. A threshold shift is the vacuum step of a blank, which is the same stack with a layer of HfO₂, less this stack's.", "check_against_measurements": "This method missed its check: for six elements, differences between mean shifts were 0.32 V off, where 0.25 was allowed and predicting no change gives 0.44. That supports a large change's direction, and not its size. The other quantities are unchecked.", "limits": "There is no silicon channel, gate metal or fixed charge, and the layer was put at the interface by hand. The potentials have no explicit long-range electrostatics. PET-MAD's energies favour large dipoles more than r²SCAN's do, so it probably exaggerates differences between layers. The slab's free faces can set its gap. The melt's height is fixed by an assumed volume for each oxide, which the added thickness mostly repeats.", "note": "This is one small glass. Its step scatters from glass to glass by 0.6 to 1.2 V, depending on the layer, so only the mean of many is a prediction. A state's shares are as the DFT code divides it among the atoms, and another division would give other shares.", "zero_of_the_shifts": "The blank only adds HfO₂ to HfO₂, which should shift nothing, yet its vacuum step lies 0.26 ± 0.05 V from that of the stack with no layer, for an unknown cause. So the zero of these shifts is unsure by about that much, and those from the blank were mostly more negative than the measured ones.", "threshold_shift_of_all_cells_V": {"mean": -0.414, "standard_error": 0.083, "cells": 127, "mean_from_the_stack_with_no_layer": -0.152}, "r2SCAN": {"vacuum_step_hafnia_less_silica_eV": 0.487, "slab_gap_eV": 3.468, "highest_filled_state_shares": {"O": 0.96, "Si": 0.0, "Hf": 0.04, "Mg": 0.0, "La": 0.0}, "lowest_empty_state_shares": {"O": 0.63, "Si": 0.31, "Hf": 0.0, "Mg": 0.05, "La": 0.01}, "threshold_shift_V": -2.095, "largest_force_left_eV_per_angstrom": 0.088, "dopants": {"La": {"effective_coordination_number": 5.62, "oxygen_bond_angstrom": 2.48, "share_of_its_oxygens_on_Si": 0.77, "share_of_its_oxygens_on_Hf": 0.46}, "Mg": {"effective_coordination_number": 4.01, "oxygen_bond_angstrom": 1.997, "share_of_its_oxygens_on_Si": 0.76, "share_of_its_oxygens_on_Hf": 0.33}}, "Si_O_Si_bridges": 38, "oxygens_on_one_Si": 21, "O_O_bonds": 0}, "structure_from_the_learned_potentials": {"cell_angstrom": [10.5, 10.5, 28.0], "elements": "O O O Si O Si O Si O O O Si Si O Si O Si O O Si O O O Si Si O O O Si Si O Si O Si O Si O Si O Si O O Si O Si O O O O Si O O O O O O O O O O Si O Si O Si O O O O O Si O Hf Hf O Hf O O O O O O Hf O Hf Hf O Hf O Hf O O O O O Hf Hf Hf O O Hf O Hf O O O O Hf Hf O O O Hf O O O Hf O O Hf O O O Hf O O O O O O Hf O Hf O O O Hf O O Hf O O Hf O O Mg O O O O O O Mg Mg O Mg La Mg La O Mg", "tags": "11101001101000111110100100000011100101010110010010110101001111001000111022211212212212111122111211121212112121212212112221222121211121221212122111111111111111111", "positions_angstrom": [[2.72, 5.935, 9.89], [3.834, 4.592, 12.16], [4.783, 0.185, 9.697], [3.048, 6.274, 8.292], [5.786, 5.867, 9.749], [3.704, 4.766, 5.827], [3.866, 1.414, 7.337], [5.893, 9.604, 10.518], [7.706, 5.5, 14.525], [5.513, 8.206, 5.212], [5.843, 3.309, 10.609], [8.765, 9.824, 6.145], [5.03, 0.634, 8.154], [2.208, 0.648, 5.388], [3.538, 0.994, 13.878], [7.3, 10.277, 10.862], [5.69, 7.168, 8.835], [1.386, 5.164, 12.159], [8.594, 1.6, 9.626], [8.962, 6.721, 6.336], [4.926, 8.976, 11.605], [8.94, 5.704, 7.616], [10.147, 10.12, 5.3], [2.617, 4.779, 11.134], [7.987, 1.631, 8.131], [7.657, 6.452, 5.365], [0.04, 3.918, 8.773], [5.44, 9.821, 7.262], [5.764, 9.775, 5.656], [8.961, 4.293, 8.412], [4.831, 0.642, 14.907], [6.639, 4.66, 10.514], [1.144, 1.46, 9.15], [3.611, 1.467, 5.737], [2.461, 5.691, 5.224], [2.563, 8.292, 13.65], [8.666, 0.412, 7.334], [8.836, 0.348, 10.636], [1.766, 6.825, 7.471], [0.909, 10.317, 8.999], [6.324, 6.992, 7.409], [8.079, 4.532, 9.734], [1.022, 1.325, 15.622], [6.371, 1.542, 8.204], [6.106, 6.777, 5.804], [6.963, 5.22, 12.016], [8.414, 3.063, 7.482], [5.112, 5.533, 5.401], [3.827, 1.303, 12.279], [1.471, 6.856, 5.862], [6.34, 8.47, 9.468], [2.179, 9.808, 9.864], [4.819, 0.511, 5.06], [3.203, 9.755, 13.76], [8.879, 8.308, 6.741], [4.054, 2.776, 14.242], [3.632, 4.993, 7.447], [3.628, 3.132, 5.414], [9.383, 6.018, 12.565], [10.439, 2.833, 11.194], [7.835, 6.177, 13.004], [6.762, 2.316, 13.547], [1.202, 9.896, 5.807], [1.726, 8.403, 5.327], [6.555, 5.666, 15.671], [1.096, 9.805, 7.411], [4.09, 7.516, 8.49], [7.354, 10.024, 5.328], [9.257, 0.648, 12.146], [2.299, 3.383, 10.265], [0.732, 2.911, 9.853], [10.402, 6.494, 5.594], [4.129, 9.402, 22.506], [9.386, 9.397, 22.518], [5.276, 0.649, 22.94], [2.454, 9.565, 18.423], [1.411, 0.692, 19.342], [0.35, 2.397, 21.121], [3.607, 7.269, 14.39], [5.602, 5.901, 21.121], [5.272, 4.152, 22.935], [1.718, 7.649, 19.137], [4.125, 5.898, 22.505], [8.132, 2.397, 20.935], [7.816, 2.28, 18.275], [1.467, 0.649, 21.403], [4.11, 0.298, 18.77], [8.643, 10.014, 16.468], [10.061, 0.706, 15.241], [6.44, 5.782, 18.722], [0.353, 9.398, 21.123], [8.127, 5.9, 20.934], [1.6, 0.704, 16.986], [9.593, 3.302, 18.0], [1.44, 4.301, 19.247], [1.462, 7.648, 21.399], [2.61, 5.845, 18.764], [4.636, 2.164, 19.019], [10.446, 5.616, 15.748], [2.836, 0.654, 22.878], [8.592, 1.483, 13.809], [0.029, 7.643, 22.933], [0.751, 7.396, 16.184], [5.272, 7.649, 22.936], [4.211, 8.417, 18.166], [6.54, 0.855, 19.33], [8.09, 0.649, 22.896], [5.823, 9.456, 18.69], [4.127, 2.398, 22.508], [5.804, 2.315, 17.405], [2.875, 5.895, 20.916], [2.218, 7.876, 12.114], [1.463, 4.147, 21.401], [2.881, 9.41, 20.918], [3.108, 2.852, 18.036], [5.607, 9.402, 21.126], [1.16, 2.424, 18.312], [7.305, 7.668, 13.099], [2.832, 4.15, 22.874], [9.384, 2.394, 22.518], [0.347, 5.896, 21.118], [4.563, 5.61, 18.387], [8.087, 7.649, 22.891], [6.717, 4.149, 21.417], [0.029, 4.146, 22.935], [2.226, 8.701, 16.616], [2.88, 2.396, 20.917], [7.429, 5.308, 17.024], [2.833, 7.651, 22.868], [8.918, 0.686, 17.992], [5.807, 2.428, 15.356], [7.722, 10.361, 14.651], [9.381, 5.895, 22.517], [6.674, 7.684, 19.288], [8.086, 4.148, 22.891], [8.136, 9.406, 20.935], [9.494, 3.94, 16.0], [0.033, 0.646, 22.938], [9.678, 8.388, 16.749], [6.722, 0.65, 21.42], [6.748, 9.566, 16.988], [5.606, 2.399, 21.127], [6.717, 7.65, 21.418], [2.423, 6.06, 16.743], [6.654, 3.889, 19.33], [3.255, 8.353, 10.61], [7.869, 2.539, 16.057], [9.995, 9.966, 9.8], [9.618, 3.245, 14.071], [5.822, 7.084, 15.859], [1.047, 7.88, 14.244], [1.991, 1.358, 14.347], [3.027, 1.052, 10.559], [5.095, 2.938, 12.338], [5.413, 4.521, 15.402], [3.904, 7.469, 16.461], [3.07, 4.783, 14.523], [0.542, 6.944, 12.516], [5.842, 8.97, 14.182], [0.832, 2.9, 16.168], [10.143, 4.193, 12.445]]}, "structure_after_r2SCAN": {"cell_angstrom": [10.5, 10.5, 28.0], "elements": "O O O Si O Si O Si O O O Si Si O Si O Si O O Si O O O Si Si O O O Si Si O Si O Si O Si O Si O Si O O Si O Si O O O O Si O O O O O O O O O O Si O Si O Si O O O O O Si O Hf Hf O Hf O O O O O O Hf O Hf Hf O Hf O Hf O O O O O Hf Hf Hf O O Hf O Hf O O O O Hf Hf O O O Hf O O O Hf O O Hf O O O Hf O O O O O O Hf O Hf O O O Hf O O Hf O O Hf O O Mg O O O O O O Mg Mg O Mg La Mg La O Mg", "tags": "11101001101000111110100100000011100101010110010010110101001111001000111022211212212212111122111211121212112121212212112221222121211121221212122111111111111111111", "positions_angstrom": [[2.68, 5.926, 9.856], [3.781, 4.594, 12.091], [4.762, 0.158, 9.672], [3.048, 6.274, 8.292], [5.743, 5.814, 9.678], [3.704, 4.766, 5.827], [3.866, 1.414, 7.337], [5.869, 9.589, 10.498], [7.618, 5.527, 14.389], [5.513, 8.206, 5.212], [5.764, 3.256, 10.492], [8.765, 9.824, 6.145], [5.03, 0.634, 8.154], [2.208, 0.648, 5.388], [3.398, 0.986, 13.757], [7.266, 10.288, 10.811], [5.682, 7.151, 8.832], [1.306, 5.15, 12.078], [8.593, 1.599, 9.618], [8.962, 6.721, 6.336], [4.875, 8.972, 11.564], [8.94, 5.704, 7.616], [10.147, 10.12, 5.3], [2.56, 4.773, 11.087], [7.987, 1.631, 8.131], [7.657, 6.452, 5.365], [0.04, 3.918, 8.773], [5.44, 9.821, 7.262], [5.764, 9.775, 5.656], [8.961, 4.293, 8.412], [4.688, 0.627, 14.784], [6.573, 4.599, 10.444], [1.116, 1.448, 9.11], [3.611, 1.467, 5.737], [2.461, 5.691, 5.224], [2.409, 8.301, 13.527], [8.666, 0.412, 7.334], [8.814, 0.331, 10.61], [1.766, 6.825, 7.471], [0.878, 10.306, 8.987], [6.324, 6.992, 7.409], [8.048, 4.503, 9.714], [0.883, 1.312, 15.443], [6.371, 1.542, 8.204], [6.106, 6.777, 5.804], [6.858, 5.15, 11.944], [8.414, 3.063, 7.482], [5.112, 5.533, 5.401], [3.754, 1.297, 12.174], [1.471, 6.856, 5.862], [6.344, 8.437, 9.477], [2.157, 9.81, 9.829], [4.819, 0.511, 5.06], [3.076, 9.751, 13.617], [8.879, 8.308, 6.741], [3.874, 2.744, 14.156], [3.632, 4.993, 7.447], [3.628, 3.132, 5.414], [9.265, 6.016, 12.382], [10.423, 2.792, 11.163], [7.728, 6.18, 12.86], [6.617, 2.292, 13.389], [1.202, 9.896, 5.807], [1.726, 8.403, 5.327], [6.429, 5.649, 15.503], [1.096, 9.805, 7.411], [4.09, 7.516, 8.49], [7.354, 10.024, 5.328], [9.231, 0.618, 12.111], [2.276, 3.373, 10.213], [0.719, 2.889, 9.832], [10.402, 6.494, 5.594], [4.0, 9.398, 22.295], [9.257, 9.393, 22.307], [5.147, 0.645, 22.729], [2.312, 9.578, 18.218], [1.273, 0.696, 19.133], [0.221, 2.393, 20.91], [3.433, 7.26, 14.258], [5.472, 5.897, 20.91], [5.143, 4.148, 22.724], [1.574, 7.634, 18.93], [3.996, 5.895, 22.294], [8.003, 2.394, 20.724], [7.685, 2.276, 18.095], [1.338, 0.645, 21.192], [3.968, 0.312, 18.566], [8.511, 9.982, 16.319], [9.915, 0.689, 15.107], [6.312, 5.782, 18.545], [0.224, 9.395, 20.912], [7.998, 5.897, 20.723], [1.506, 0.697, 16.787], [9.454, 3.318, 17.808], [1.306, 4.295, 19.046], [1.333, 7.644, 21.188], [2.481, 5.84, 18.584], [4.494, 2.167, 18.834], [10.392, 5.588, 15.464], [2.707, 0.65, 22.667], [8.448, 1.489, 13.716], [-0.1, 7.64, 22.722], [0.607, 7.388, 16.02], [5.142, 7.646, 22.725], [4.059, 8.424, 17.977], [6.401, 0.851, 19.127], [7.961, 0.646, 22.685], [5.668, 9.456, 18.509], [3.997, 2.395, 22.296], [5.674, 2.306, 17.223], [2.746, 5.892, 20.705], [2.093, 7.865, 11.989], [1.334, 4.143, 21.189], [2.752, 9.406, 20.707], [2.983, 2.862, 17.83], [5.478, 9.398, 20.915], [1.029, 2.428, 18.115], [7.169, 7.66, 12.908], [2.703, 4.146, 22.663], [9.255, 2.391, 22.306], [0.218, 5.892, 20.906], [4.439, 5.632, 18.195], [7.958, 7.646, 22.68], [6.588, 4.146, 21.206], [-0.1, 4.142, 22.724], [2.072, 8.687, 16.419], [2.75, 2.393, 20.706], [7.311, 5.287, 16.848], [2.704, 7.647, 22.657], [8.786, 0.683, 17.812], [5.665, 2.414, 15.209], [7.577, 10.351, 14.51], [9.252, 5.891, 22.306], [6.518, 7.686, 19.086], [7.957, 4.144, 22.68], [8.007, 9.403, 20.724], [9.341, 3.979, 15.828], [-0.096, 0.642, 22.727], [9.517, 8.338, 16.582], [6.592, 0.646, 21.209], [6.611, 9.538, 16.812], [5.477, 2.396, 20.916], [6.587, 7.646, 21.207], [2.282, 6.043, 16.568], [6.504, 3.877, 19.126], [3.22, 8.367, 10.58], [7.747, 2.524, 15.862], [9.961, 9.945, 9.76], [9.472, 3.245, 13.927], [5.683, 7.058, 15.687], [0.876, 7.938, 14.092], [1.82, 1.324, 14.146], [2.963, 1.06, 10.482], [4.999, 2.933, 12.237], [5.303, 4.503, 15.21], [3.757, 7.446, 16.304], [2.877, 4.756, 14.441], [0.422, 6.941, 12.399], [5.715, 8.956, 14.088], [0.687, 2.887, 15.982], [10.045, 4.194, 12.347]]}, "run_times": ["melt and quench of 2 cells with the learned potential PET-MAD, 64 runs (161 atoms): 1,964 to 5,217 s each on 4 vCPUs (AMD EPYC, Intel Xeon).", "r²SCAN relaxation, 127 runs (161 atoms): 102 to 968 s each on 16 vCPUs (AMD EPYC, Intel Xeon).", "HSE06 single point, 4 runs (161 atoms): 380 to 702 s each on 16 vCPUs (AMD EPYC, Intel Xeon)."]}